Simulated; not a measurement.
{"formula": "Li2CoO3", "space_group": "C2/m", "property": "altermagnetism and spin splitting", "method": {"name": "r²SCAN+U (U = 2.3 eV on Co)", "program": "dft", "known_error": "Its classing of a given order agreed with a second analysis for all 137 antiferromagnets in our tests, so it is as sure as the calculated order and structure."}, "notes": ["These values belong to the calculated collinear order, which may well not be the real one, and another order would have others.", "The remaining notes are on the crystal's structure and ground state.", "In our tests on oxides, the gap in r²SCAN with a U missed measured ones by 0.5 eV on average, and was about as often too wide as too narrow.", "r²SCAN+U can choose the wrong magnetic order, or give one to a crystal that really has none."], "values": {"is_altermagnet": false, "largest_spin_moment_within_a_sphere_μB": 0.93}, "structure": {"cell": {"a": 4.884, "b": 8.361, "c": 4.971, "beta": 109.84}, "sites": [["Li", "2a", 0, 0, 0], ["Li", "2d", 0, 0.5, 0.5], ["Li", "4g", 0, 0.3397, 0], ["Co", "4h", 0, 0.1706, 0.5], ["O", "4i", 0.2176, 0, 0.7239], ["O", "8j", 0.2496, 0.1811, 0.2766]], "relaxed_in": "r²SCAN+U (U = 2.3 eV on Co)", "starting_structure": "a calculated one from the Materials Project"}, "ground_state": {"method": "r²SCAN+U", "program": "dft", "energy_above_hull_meV_per_atom": 0, "magnetic_order": "antiferromagnetic"}, "notes_on_the_results": {"notes": ["In the calculated order, spins are opposed in all of the Co–Co pairs at 2.78 Å and in all at 2.85 Å. The real crystal's pattern can be another.", "It isn't an altermagnet, since an inversion takes one spin's atoms to the other's, which makes the two spins' bands the same at every k-point. None of the orders that were searched is one."]}}